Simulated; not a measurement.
{"formula": "NbSe2", "space_group": "P-6m2", "property": "a calculation that gave no result", "of": {"calculation": "the phonons' Boltzmann equation", "settings": {"functional": "r2SCAN", "temperature": 300, "grain": 100}}, "method": {"name": "the phonons' Boltzmann equation, for the crystal as relaxed in r²SCAN+rVV10", "program": "dft"}, "notes": ["Those differ slightly, which adds to the error of any difference between the runs, and can by itself fail a check.", "The remaining notes are on the crystal's structure and ground state.", "r²SCAN+rVV10 can give a metal moments that are too large, or that the real one lacks, and can choose the wrong order."], "caution": "The crystal's structure or ground state is in some doubt; see the notes after the results.", "structure": {"cell": {"a": 3.474, "c": 25.723}, "sites": [["Nb", "1a", 0, 0, 0], ["Nb", "1d", "1/3", "2/3", 0.5], ["Nb", "2g", 0, 0, 0.2488], ["Se", "2g", 0, 0, 0.4351], ["Se", "2h", "1/3", "2/3", 0.0648], ["Se", "2i", "2/3", "1/3", 0.1842], ["Se", "2i", "2/3", "1/3", 0.3138]], "relaxed_in": "r²SCAN+rVV10", "starting_structure": "a measured one from the Crystallography Open Database"}, "ground_state": {"method": "r²SCAN+rVV10", "program": "dft", "energy_above_hull_meV_per_atom": 0, "magnetic_order": "ferromagnetic", "kind_of_order_is_decided_in_this_method": false}, "notes_on_the_results": {"notes": ["The conductivity isn't settled, since in 16 of the 45 pairs of displaced supercells the electrons settled with other magnetic moments than the crystal's at rest. The supercells have other k-points and another smearing than the ground state, which can change a metal's moments too.", "The remaining notes are on the crystal's structure and ground state.", "The magnetic order is undecided, since the lowest states are too close to rank with confidence."]}, "run_times": {"this_calculation": ["Drawing of randomly displaced supercells: 2 s on 4 vCPUs (Intel Xeon).", "r²SCAN+rVV10 single point, 93 runs (spin-polarised): from 32 s (36 atoms, 16 k-points) to 9.6 min (60 atoms, 14 k-points) on 16 vCPUs, summing to 2.7 h.", "r²SCAN+rVV10 single point (60 atoms, 14 k-points, spin-polarised): 23 min on 16 vCPUs (AMD EPYC).", "Together these used 50 vCPU-hours."]}}